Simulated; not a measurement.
{"formula": "Sr2YAlS5", "space_group": "Cmc2_1", "property": "Seebeck coefficient against doping and temperature", "of": {"carriers": "holes"}, "method": {"name": "Boltzmann equation at a constant relaxation time, on HSE06's bands with spin–orbit coupling, as our own script fitted them to its levels and r²SCAN's", "program": "The DFT code and BoltzTraP2 26.3.1", "known_error": "In our only tests with gaps over 1 eV in r²SCAN, on three oxides and TiCoSb, whose gaps reach 2.2 eV, it fell short of all 14 measured coefficients, typically by a third. Our checks add no k-points between the lines that a note describes, so a value can occasionally be off by several times what they show, above all where many bands cross near an edge, as in a supercell."}, "notes": ["Each mass is that of one parabolic band with as many holes and the same conductivity or Seebeck coefficient.", "The values without an axis are for grains of all orientations side by side.", "While one sign of carrier conducts, the coefficient depends on how the relaxation time changes with energy, and not on its length. The second set of values has scattering in proportion to the density of states, which in doped crystals missed measurements by more, nearly always falling short, and sometimes had the wrong sign.", "Doping only moves the Fermi level in the static crystal's bands, which is crude at 10²¹ per cm³. Phonon drag and polarons are left out, and whether the crystal can be so doped or so heated isn't calculated.", "The remaining notes are on the crystal's structure and ground state.", "The gap in r²SCAN is typically 20 to 30% too narrow, by our tests."], "caution": "Some of these results are doubtful; see the notes after them.", "values": {"net_doping_per_cm3": [1e+18, 1e+19, 1e+20, 1e+21], "seebeck_coefficient_microvolt_per_K": {"300 K": [511, 315, 140, 48], "600 K": [625, 427, 239, 105], "900 K": [706, 508, 315, 154]}, "seebeck_coefficient_with_scattering_by_density_of_states_microvolt_per_K": {"300 K": [449, 253, 79, -28], "600 K": [545, 348, 156, 6], "900 K": [612, 414, 219, 51]}, "seebeck_coefficient_by_axis_microvolt_per_K": {"a": {"300 K": [534, 339, 169, 92], "600 K": [688, 491, 305, 168], "900 K": [781, 583, 389, 216]}, "b": {"300 K": [502, 306, 129, 21], "600 K": [599, 401, 210, 53], "900 K": [659, 461, 266, 88]}, "c": {"300 K": [528, 333, 157, 50], "600 K": [642, 444, 255, 113], "900 K": [719, 522, 328, 162]}}, "conductivity_over_relaxation_time_1e18_per_ohm_m_s": {"300 K": [0.028, 0.27, 2.3, 11], "600 K": [0.018, 0.17, 1.6, 9.6], "900 K": [0.012, 0.12, 1.1, 8.3]}, "conductivity_over_relaxation_time_by_axis_1e18_per_ohm_m_s": {"a": {"300 K": [0.013, 0.13, 1.2, 10], "600 K": [0.011, 0.11, 1.1, 10], "900 K": [0.011, 0.11, 1.1, 10]}, "b": {"300 K": [0.06, 0.58, 4.8, 17], "600 K": [0.034, 0.33, 2.9, 14], "900 K": [0.019, 0.19, 1.8, 10]}, "c": {"300 K": [0.01, 0.1, 0.97, 5.5], "600 K": [0.0077, 0.076, 0.72, 4.8], "900 K": [0.0055, 0.055, 0.53, 4.2]}}, "fermi_level_below_the_valence_band_top_eV": {"300 K": [-0.09, -0.03, 0.05, 0.19], "600 K": [-0.26, -0.14, -0.01, 0.16], "900 K": [-0.46, -0.28, -0.09, 0.12]}, "conductivity_mass_in_electron_masses": {"300 K": [1.0, 1.0, 1.2, 2.5], "600 K": [1.6, 1.6, 1.8, 2.9], "900 K": [2.4, 2.4, 2.5, 3.4]}, "seebeck_mass_in_electron_masses": {"300 K": [1.1, 1.1, 1.2, 1.6], "600 K": [1.4, 1.4, 1.4, 1.9], "900 K": [1.7, 1.7, 1.8, 2.1]}, "highest_power_factor_over_relaxation_time_1e10_W_per_m_K2_s": {"300 K": 4.6, "600 K": 11, "900 K": 20}, "doping_at_that_power_factor_per_cm3": {"300 K": 8e+19, "600 K": 4e+20, "900 K": 1e+21}, "seebeck_coefficient_at_that_power_factor_microvolt_per_K": {"300 K": 155, "600 K": 147, "900 K": 154}, "gap_of_these_bands_eV": 3.11}, "structure": {"cell": {"a": 3.943, "b": 17.657, "c": 12.423}, "sites": [["Sr", "4a", 0, 0.1146, 0], ["Sr", "4a", 0, 0.1262, 0.3548], ["Y", "4a", 0, 0.2066, 0.6523], ["Al", "4a", 0, 0.4437, 0.253], ["S", "4a", 0, 0.0427, 0.6549], ["S", "4a", 0, 0.2935, 0.0056], ["S", "4a", 0, 0.3196, 0.3066], ["S", "4a", 0, 0.3547, 0.6745], ["S", "4a", 0, 0.4975, 0.9086]], "relaxed_in": "r²SCAN", "starting_structure": "a calculated one from the Alexandria database"}, "ground_state": {"method": "r²SCAN", "program": "dft", "energy_above_hull_meV_per_atom": 20, "magnetic_order": "none"}, "notes_on_the_results": {"notes": ["The bands are r²SCAN's, corrected by a fit to HSE06's own levels at 36 k-points. Near the edges the fit misses a point that is left out of it by about 2 meV, on average.", "The bands have a gap of 3.11 eV, against a gap of 2.56 eV in r²SCAN with spin–orbit coupling.", "The sums count the calculated bands' states within 1.2 eV of the band edges, with BoltzTraP2's limit on the Fermi function's argument (fd._FD_XMAX) set to 60. For the second set, our script finds the mean squared velocity at each energy in bins of 0.005 meV, on up to eight randomly shifted k-meshes.", "BoltzTraP2 interpolated the bands from 259 k-points that symmetry leaves distinct, and misses further points near the edges by about 1 meV. The crystal's lattice planes lie up to 12.4 Å apart, so each k-point near a band edge was put on a line of 12 across the zone, at right angles to those planes. As a check, the sums were repeated with lines of half as many, and with a Fourier series that is smoother from one line to the next, each time with other random shifts. That changes the given tables of Seebeck coefficients and conductivities by 5% or less, with a coefficient's size taken as at least 86 μV/K and at most 500.", "The highest power factor is sought among the dopings of 10¹⁷ to 10²¹ per cm³ that give the coefficient the carriers' own sign, and leave the Fermi level within 0.5 eV of the gap. At 900 K it is still rising at one of those limits."]}, "run_times": {"this_property": ["r²SCAN+SOC single point with band energies, 4 runs (18 atoms, 24 k-points): from 15 s (bands at 6 k-points) to 69 s (bands at 82 k-points) on 16 vCPUs, summing to 3.0 min.", "Gaussian-process model of a hybrid's correction to the bands, 3 runs: 2 s each on 4 vCPUs (AMD EPYC), summing to 6 s.", "HSE06+SOC single point with band energies, 2 runs (18 atoms, 10 k-points, light settings): 6.3 min (bands at 12 k-points) and 12 min (bands at 18 k-points) on 16 vCPUs (Intel Xeon).", "r²SCAN+SOC single point with band energies, 2 runs (18 atoms, 24 k-points, bands at 75 k-points): 2.8 to 3.5 min each on 16 vCPUs (Intel Xeon).", "BoltzTraP2, band interpolation and Boltzmann transport, 3 runs (18 atoms, 36 bands): from 25 s (259 irreducible k-points) to 36 s (190 irreducible k-points) on 4 vCPUs (AMD EPYC), summing to 87 s.", "Together these used 7.4 vCPU-hours."]}}